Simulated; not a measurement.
{"formula": "CdIn2Se4", "space_group": "I-42m", "property": "Seebeck coefficient against doping and temperature", "of": {"carriers": "electrons"}, "method": {"name": "Boltzmann equation at a constant relaxation time, on HSE06's bands with spin–orbit coupling, as our own script fitted them to its levels and r²SCAN's", "program": "The DFT code and BoltzTraP2 26.3.1", "known_error": "In our only tests with gaps over 1 eV in r²SCAN, on three oxides and TiCoSb, whose gaps reach 2.2 eV, it fell short of all 14 measured coefficients, typically by a third."}, "notes": ["BoltzTraP2 interpolated the bands from 107 k-points that symmetry leaves distinct, and misses further points near the edges by about 2 meV.", "Each mass is that of one parabolic band with as many electrons and the same conductivity or Seebeck coefficient.", "The values without an axis are for grains of all orientations side by side.", "While one sign of carrier conducts, the coefficient depends on how the relaxation time changes with energy, and not on its length. The second set of values has scattering in proportion to the density of states, which in doped crystals missed measurements by more, nearly always falling short, and sometimes had the wrong sign.", "The highest power factor is sought among the dopings of 10¹⁷ to 10²¹ per cm³ that give the coefficient the carriers' own sign, and leave the Fermi level within 0.5 eV of the gap.", "Doping only moves the Fermi level in the static crystal's bands, which is crude at 10²¹ per cm³. Phonon drag and polarons are left out, and whether the crystal can be so doped or so heated isn't calculated.", "The remaining notes are on the crystal's structure and ground state.", "The gap in r²SCAN+rVV10 is typically 20 to 30% too narrow, by our tests."], "caution": "Some of these results are doubtful; see the notes after them.", "values": {"net_doping_per_cm3": [1e+18, 1e+19, 1e+20, 1e+21], "seebeck_coefficient_microvolt_per_K": {"300 K": [-250, -92, -25, null], "600 K": [-340, -159, -50, null], "900 K": [-397, -209, -76, null]}, "seebeck_coefficient_with_scattering_by_density_of_states_microvolt_per_K": {"300 K": [-200, -56, -6, null], "600 K": [-284, -109, -14, null], "900 K": [-336, -150, -24, null]}, "seebeck_coefficient_by_axis_microvolt_per_K": {"a": {"300 K": [-250, -92, -25, null], "600 K": [-340, -159, -50, null], "900 K": [-397, -209, -76, null]}, "c": {"300 K": [-250, -92, -25, null], "600 K": [-340, -159, -50, null], "900 K": [-397, -209, -77, null]}}, "conductivity_over_relaxation_time_1e18_per_ohm_m_s": {"300 K": [0.18, 1.7, 12, null], "600 K": [0.17, 1.6, 12, null], "900 K": [0.16, 1.5, 12, null]}, "conductivity_over_relaxation_time_by_axis_1e18_per_ohm_m_s": {"a": {"300 K": [0.19, 1.8, 13, null], "600 K": [0.17, 1.7, 12, null], "900 K": [0.16, 1.6, 12, null]}, "c": {"300 K": [0.17, 1.6, 11, null], "600 K": [0.16, 1.5, 11, null], "900 K": [0.14, 1.4, 11, null]}}, "undoped_seebeck_coefficient_microvolt_per_K": {"900 K": -601}, "undoped_seebeck_coefficient_with_scattering_by_density_of_states_microvolt_per_K": {"900 K": -872}, "undoped_seebeck_coefficient_by_axis_microvolt_per_K": {"a": {"900 K": -586}, "c": {"900 K": -634}}, "undoped_conductivity_over_relaxation_time_1e18_per_ohm_m_s": {"900 K": 0.00028}, "undoped_conductivity_over_relaxation_time_by_axis_1e18_per_ohm_m_s": {"a": {"900 K": 0.00029}, "c": {"900 K": 0.00026}}, "undoped_carriers_of_each_sign_per_cm3": {"900 K": 1500000000000000.0}, "fermi_level_above_the_conduction_band_bottom_eV": {"300 K": [0.0, 0.1, 0.42, null], "600 K": [-0.07, 0.08, 0.41, null], "900 K": [-0.16, 0.04, 0.4, null]}, "conductivity_mass_in_electron_masses": {"300 K": [0.15, 0.17, 0.23, null], "600 K": [0.17, 0.18, 0.24, null], "900 K": [0.18, 0.19, 0.24, null]}, "seebeck_mass_in_electron_masses": {"300 K": [0.15, 0.15, 0.18, null], "600 K": [0.15, 0.15, 0.18, null], "900 K": [0.16, 0.16, 0.19, null]}, "highest_power_factor_over_relaxation_time_1e10_W_per_m_K2_s": {"300 K": 1.5, "600 K": 4.1, "900 K": 7.4}, "doping_at_that_power_factor_per_cm3": {"300 K": 5e+18, "600 K": 1e+19, "900 K": 3e+19}, "seebeck_coefficient_at_that_power_factor_microvolt_per_K": {"300 K": -136, "600 K": -134, "900 K": -133}, "gap_of_these_bands_eV": 1.55}, "structure": {"cell": {"a": 5.789, "c": 11.852}, "sites": [["Cd", "2a", 0, 0, 0], ["In", "4d", 0, 0.5, 0.25], ["Se", "8i", 0.2226, 0.2226, 0.3845]], "relaxed_in": "r²SCAN+rVV10", "starting_structure": "a calculated one from the Materials Project"}, "ground_state": {"method": "r²SCAN+rVV10", "program": "dft", "energy_above_hull_meV_per_atom": 0, "magnetic_order": "none"}, "notes_on_the_results": {"notes": ["The bands are r²SCAN's, corrected by a fit to HSE06's own levels at 44 k-points. Near the edges the fit misses a point that is left out of it by about 2 meV, on average.", "The bands have a gap of 1.55 eV, against a gap of 1.13 eV in r²SCAN with spin–orbit coupling.", "Within 0.3 eV of their bottom, the conduction bands have minima at Γ (one valley).", "The undoped values hang on the gap, and the coefficient above all on the assumption that electrons and holes have the same relaxation time. At 900 K they hold only for a perfect crystal, since a real one's defects can outnumber so few carriers. At 900 K the coefficient can be tens of μV/K off, since the sums count no state over 18 kT from the Fermi level. At 300 and 600 K the gap is too wide for the sums to give them.", "A null Seebeck coefficient at one doping is where the Fermi level would lie over 0.5 eV beyond the gap, which wasn't calculated."]}, "run_times": {"this_property": ["r²SCAN single point, 2 runs (7 atoms): 8 s (75 k-points) and 11 s (200 k-points) on 4 vCPUs (AMD EPYC).", "r²SCAN single point with band energies, 2 runs (7 atoms, 75 k-points): 7 s (bands at 3 k-points) and 13 s (bands at 49 k-points) on 4 vCPUs (AMD EPYC).", "r²SCAN+SOC single point with band energies, 3 runs (7 atoms, 75 k-points): from 15 s (bands at 27 k-points) to 19 s (bands at 34 k-points) on 16 vCPUs, summing to 51 s.", "r²SCAN+SOC single point with band energies, 3 runs (7 atoms, 75 k-points): from 18 s (bands at 12 k-points) to 26 s (bands at 4 k-points) on 4 vCPUs (Intel Xeon 6975P-C), summing to 63 s.", "Gaussian-process model of a hybrid's correction to the bands, 3 runs: 1 to 2 s each on 4 vCPUs (AMD EPYC), summing to 4 s.", "HSE06+SOC single point with band energies, 2 runs (7 atoms, 16 k-points, light settings): 3.1 min (bands at 17 k-points) and 4.0 min (bands at 22 k-points) on 16 vCPUs (AMD EPYC).", "BoltzTraP2, band interpolation and Boltzmann transport (7 atoms, 8 bands, 107 irreducible k-points): 7 s on 4 vCPUs (AMD EPYC).", "BoltzTraP2, band interpolation and search for valleys (7 atoms, 8 bands, 107 irreducible k-points): 6 s on 4 vCPUs (AMD EPYC).", "Together these used 2.2 vCPU-hours."]}}